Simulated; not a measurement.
{"fragment": "H2", "formula": "H2", "covered_by": "(CH3)3CN*, 5 in the cell, or 2.9 a nm²", "face": "Mo(110)", "about": "Part of a network of reactions for the thermal atomic layer deposition of Mo on itself. The slab was cut from the crystal at rev-vdW-DF2's lattice (a = 3.149 Å), and is 6.7 Å thick, with its lowest 50% of atoms held. In rev-vdW-DF2's tests of this slab with Cl, CO and an adatom, a finer k-mesh than the energies' moved an energy of adsorption by up to 0.03 eV (1.5%), a wider cell (where the site was the same) by 0.02 eV (0.8%), and more held layers by 0.02 eV (0.9%), where the percentages are of those energies' mean size. ", "method": "Plane-wave PAW DFT in our DFT code. rev-vdW-DF2 made the structures and vibrations, from starts that learned potentials proposed, and r²SCAN+rVV10, optB88-vdW and RPBE are single points on those structures. optB88-vdW is close kin to rev-vdW-DF2, so their agreement shows little. RPBE has no dispersion, so it binds large fragments too weakly, to the slab and to each other. A star marks what is adsorbed. Energies are electronic, with no zero-point energy unless they say so. PET-MAD ran with D3 dispersion. The slab is Mo100, with its lowest 50 atoms held, in a cell of 1.75 nm² by 25 Å, with a dipole correction. Its k-mesh is 2×2 shifted for structures and 3×3 for energies, which are extrapolated from a Gaussian smearing of 0.2 eV. Each energy had a search for lower electronic states. rev-vdW-DF2's also tested for a magnet, and the other methods have spin only where it found one. In a bond or a structure the slab's atoms are marked (s) and the layer's (l), and z is from the slab's highest atom under the layer alone. Atoms count as bonded within 1.22 times the sum of their covalent radii plus 0.1 Å, and hollows of different stacking aren't told apart. Wavenumbers are with the slab held still, so by the reduced mass the stretch of a bond to one of its atoms is too low, by up to about half where that atom is much the lighter. The layer is held still too, so the stretch of a heavy atom's bond to one of its light atoms can be several times too low. The layer's copies are spectators, and whatever the equation names is added to them. Every structure has that same count, which stay whole on the slab but are arranged anew, and its energy is taken against the layer alone, as its own search arranged it, which needn't be the lowest way. What is added can squeeze the spectators into the rest of a small cell, which can cost more than on a wide face at this coverage. Only a metal atom that is added, bare or in a complex, may bond to spectators, and not if one of its ligands is their like. Any other bond to one counts as another species, and so as another step. Whether such a layer would form, or last at a process's temperature, isn't tested here.", "the_layer_alone_in_rev-vdW-DF2": {"copies_by_their_bonds": {"N to 3 Mo": 5}}, "known_errors": ["Against 9 binding energies of H, O and small molecules on Ru, Rh and Ir, derived from measurements, the mean absolute error was 0.33 eV (29% of the mean size) in rev-vdW-DF2, 0.49 (43%) in r²SCAN+rVV10, 0.33 (29%) in optB88-vdW and 0.29 (25%) in RPBE. In rev-vdW-DF2, all of them were too strong. RPBE's error is mostly that of NH₃ and two alkanes, which it binds too weakly or not at all. In rev-vdW-DF2, 7 differences between them of over 0.2 eV (0.61 on average) were 25% off, and 100% had the right sign. So rev-vdW-DF2 missed our pass mark (0.2 eV and 25%, with differences under 50% off and 85% right in sign). Trends between faces are barely tested. No measured case had a halogen, a precursor or a large ligand, or was on Mo or a compound.", "That check is of clean faces. Among spectators only two values were checked, water's binding among O on Ru and CO's barrier to burning among O on Rh (with 0.44 of a layer, against the measured 0.5), and the mean absolute error was 0.18 eV (20% of the mean size) in rev-vdW-DF2, 0.33 (37%) in r²SCAN+rVV10, 0.18 (21%) in optB88-vdW and 0.27 (30%) in RPBE. These are too few for a pass.", "A lower arrangement may exist. A fragment that is no step's reactant has seldom had such a start.", "Of 161 random states and tops on covered faces, a search twice as long from another seed found one lower by over 0.1 eV for 29 (18%), by 1.12 eV at most, and only a higher one for 25. It found one for 1 of the 2 that had none.", "In 14 random cases with no spin in the narrower cells, VASP's r²SCAN+rVV10 gave the saddles' heights over their two ends within 0.008 eV of this program's on average (1.0% of their mean size), and 0.04 eV at worst."], "search": "The learned potential PET-MAD relaxed 56 starts, and then 32 changes to the lowest. The starts brought the free molecule down onto the layer or into a hole in it, or took its poses from the clean face, so a lower form may lie behind a barrier. Some were set aside, as it broke up (8 starts). Another learned potential relaxed the lowest again. DFT relaxed 5 of the proposed structures.", "reaction": "H2(g) → H2*", "its_energy_eV": {"covered": {"rev-vdW-DF2": -0.37, "r²SCAN+rVV10": -0.48, "optB88-vdW": -0.33, "RPBE": -0.07, "range": "0.41 eV, 131% of their mean size (0.15 eV without RPBE)", "signs": "agree"}, "clean": {"rev-vdW-DF2": -0.4, "r²SCAN+rVV10": -0.49, "optB88-vdW": -0.35, "RPBE": -0.21}}, "rise_from_the_clean_face_eV": {"rev-vdW-DF2": 0.03, "r²SCAN+rVV10": 0.02, "optB88-vdW": 0.02, "RPBE": 0.14, "range": "0.12 eV, of values near zero (0.01 eV without RPBE)", "signs": "too near zero to tell"}, "entrance": "PET-MAD pressed the molecule through the layer onto the slab and lifted it off in several ways, and DFT relaxed only the highest point of the lowest one or two, with the height of its centre held and springs that keep its bonds from stretching far, which can raise it. A point whose layer then moved by over 0.8 Å is passed over, so the easiest way in may be lower. It lay 6.1 Å from the slab, and at -0.04 eV against the free molecule in rev-vdW-DF2. So no clear barrier over the gas was seen, but the potential may hide one further in.", "in_rev-vdW-DF2": {"bonded": "H to 1 Mo (×2)", "bonded_on_the_clean_face": "H to 1 Mo (×2)", "bonds_to_the_slab_Å": {"H1–Mo(s)": [1.88], "H2–Mo(s)": [1.88]}, "own_bonds_Å": {"H1–H2": 0.89}, "bader_charge_e": -0.2, "bader_charges_e": {"H1": -0.1, "H2": -0.1}, "work_function_eV": {"the_layer_alone": 3.5, "with_it": 3.45}, "wavenumbers_cm-1": "229 270 311 833 1561 2303", "to_the_nearest_spectators_Å": ["H1–H(l) 2.31", "H1–H(l) 2.61", "H2–H(l) 2.66"], "structure_Å": "H1 0.00 0.00 1.79; H2 -0.49 0.74 1.78; Mo(s) -0.18 0.38 -0.04; H(l) 1.61 -1.07 3.06; H(l) -1.42 -1.98 2.72; H(l) -1.58 3.00 2.67"}, "notes": ["Some of the clean face's values are from a cell of another width."], "doubts": ["Some of these results are doubtful; see the notes after them."], "notes_on_the_results": {"doubts": ["In rev-vdW-DF2 1 of 5 starts of H2* didn't stay as they were. The lowest of those became 2 H*, 1.06 eV below the given state, which may be short-lived.", "On PET-MAD 8 of 56 starts of H2* broke up, so it may split where it reaches the slab, as most of those starts put it in a ready hole in the layer. Its state is only the lowest that stayed whole.", "On PET-MAD 17 of 40 starts of H2* on the clean face broke up, so it may split as it lands. Its state is only the lowest that stayed whole."]}, "run_times": ["a search for a fragment's layers with the learned potential PET-MAD (226 atoms): 4,236 s on 16 vCPUs (AMD EPYC).", "anneals by molecular dynamics, and relaxations with a learned potential, and not DFT (170 atoms): 142 s on one shared H100.", "relaxations with a learned potential, and not DFT, 2 runs (170 to 172 atoms): 2 to 3 s each on one shared H100.", "rev-vdW-DF2 relaxation of a slab in our DFT code, 9 runs (170 to 172 atoms): 277 to 1,891 s each on 16 vCPUs (AMD EPYC, Intel Xeon).", "a run of our DFT code that needed more memory, 4 runs (170 to 172 atoms): 297 to 363 s each on 16 vCPUs (AMD EPYC, Intel Xeon).", "rev-vdW-DF2 single point on a slab in our DFT code, with a search for lower electronic states, 4 runs (170 to 172 atoms): 303 to 410 s each on 32 vCPUs (AMD EPYC).", "a search for a fragment's poses with the learned potential PET-MAD (102 atoms): 205 s on 16 vCPUs (AMD EPYC).", "a search for a fragment's poses among spectators with the learned potential PET-MAD (172 atoms): 1,318 s on 16 vCPUs (Intel Xeon).", "r²SCAN+rVV10 single point on a slab in our DFT code, with a search for lower electronic states, 4 runs (170 to 172 atoms): 345 to 793 s each on 16 vCPUs (AMD EPYC, Intel Xeon).", "optB88-vdW single point on a slab in our DFT code, with a search for lower electronic states, 4 runs (170 to 172 atoms): 108 to 202 s each on 16 vCPUs (AMD EPYC).", "RPBE single point on a slab in our DFT code, with a search for lower electronic states, 4 runs (170 to 172 atoms): 95 to 221 s each on 16 vCPUs (AMD EPYC, Intel Xeon).", "rev-vdW-DF2 single point on a slab in our DFT code, with a search for lower electronic states, 2 runs (170 atoms): 82 to 106 s each on 16 vCPUs (AMD EPYC).", "rev-vdW-DF2 force constants of an adsorbate by finite differences in our DFT code (172 atoms): 595 s on 16 vCPUs (Intel Xeon).", "rev-vdW-DF2 relaxation with a molecule's height held in our DFT code, with the learned potential PET-MAD choosing the steps, 2 runs (172 atoms): 186 to 235 s each on 16 vCPUs (AMD EPYC)."]}